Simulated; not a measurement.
{"material": "amorphous SiO₂/largely crystalline HfO₂ with an oxide layer of 50% Al and 50% Mg, at 3.6×10¹⁴ cations/cm²", "family": "thinner and thicker dipole layers between amorphous silica and largely crystalline hafnia", "design": {"dopant": "Mg", "codopant": "Al", "share": 50, "cations": 4}, "added_cations_1e14_per_cm2": {"Al": 1.81, "Mg": 1.81}, "method": "Learned potentials made this structure. NEP89 quenched the two films, and PET-MAD relaxed them, and then, with every mass set to 25 u, melted the middle of the stack at 5000 K, held it at 3200 K for 4.5 ps, cooled it to 1400 K in 9 ps and then to 100 K, and relaxed it. r²SCAN at 500 eV (PAW, Γ point, dipole correction) then relaxed it for up to 12 steps, towards 0.12 eV/Å. Atoms tagged 0 stayed where the potentials put them, and those tagged 2 moved as one body. The undoped stacks' and crystalline oxides' values were calculated beforehand in the DFT code, with the same PAW files. A threshold shift is the vacuum step of a blank, which is the same stack with a layer of HfO₂, less this stack's. The blank's layer has as many cations as this one. What HSE06 adds to the blank is taken from a blank with eight. No cell was tested for whether bonds still join the silica to the hafnia.", "check_against_measurements": "At this dose the method failed its check. With La, Al and Y, mean shifts from the blank were 0.165 V off, where predicting no shift gives 0.166, though the three came out in the measured order. From the stack with no layer, which wasn't the check's zero, they were 0.05 V off. The measured values were interpolated or scaled from other doses, and the other elements and quantities are unchecked at this one. Measured with Al alone, in other stacks: +40 mV for each 10¹⁴/cm² (Suarez-Segovia et al., IEEE Electron Device Letters), and +0.12 V for 0.56 nm of its oxide (Zheng et al., IEEE Transactions on Electron Devices, 2022). Measured with Mg alone, in other stacks: −0.2 V (Ritzenthaler et al., ICICDT 2015) and −0.5 V (Sato et al., VLSI Symposium 2008), both at unknown doses.", "limits": "There is no silicon channel, gate metal or fixed charge, and the layer was put at the interface by hand. The potentials have no explicit long-range electrostatics. PET-MAD's energies favour large dipoles more than r²SCAN's do, so it probably exaggerates differences between layers. The slab's free faces can set its gap. The melt's height is fixed by an assumed volume for each oxide, which the added thickness mostly repeats.", "note": "This is one small glass. Its step scatters from glass to glass by 0.6 to 1.2 V, depending on the layer, so only the mean of many is a prediction. A state's shares are as the DFT code divides it among the atoms, and another division would give other shares.", "zero_of_the_shifts": "The blank only adds HfO₂ to HfO₂, which should shift nothing, yet its vacuum step lies 0.21 ± 0.05 V from that of the stack with no layer, for an unknown cause. So the zero of these shifts is unsure by about that much, and those from the blank were mostly more negative than the measured ones. This layer's mean shift is negative from the blank and positive from the stack with no layer, so the calculation doesn't show which way it moves a threshold.", "threshold_shift_of_all_cells_V": {"mean": -0.054, "standard_error": 0.075, "cells": 126, "mean_from_the_stack_with_no_layer": 0.156}, "r2SCAN": {"vacuum_step_hafnia_less_silica_eV": -2.065, "slab_gap_eV": 3.966, "highest_filled_state_shares": {"O": 0.95, "Si": 0.03, "Hf": 0.0, "Mg": 0.01, "Al": 0.0}, "lowest_empty_state_shares": {"O": 0.4, "Si": 0.0, "Hf": 0.6, "Mg": 0.0, "Al": 0.0}, "threshold_shift_V": 0.815, "largest_force_left_eV_per_angstrom": 0.084, "dopants": {"Al": {"effective_coordination_number": 4.17, "oxygen_bond_angstrom": 1.797, "share_of_its_oxygens_on_Si": 0.44, "share_of_its_oxygens_on_Hf": 0.78}, "Mg": {"effective_coordination_number": 3.94, "oxygen_bond_angstrom": 2.006, "share_of_its_oxygens_on_Si": 0.43, "share_of_its_oxygens_on_Hf": 0.71}}, "Si_O_Si_bridges": 45, "oxygens_on_one_Si": 7, "O_O_bonds": 0}, "structure_from_the_learned_potentials": {"cell_angstrom": [10.5, 10.5, 27.0], "elements": "O O Si O O O O O O Si Si Si Si O O Si O Si O O O Si Si O O Si O O Si O O O O Si O Si Si O O Si O O O O O O O O Si O O O Si O O O O Si Si Si Si O Si Si O O O O O Si O O Hf O O Hf O Hf Hf O O O Hf Hf O O Hf O Hf O Hf O O O Hf O Hf O O O O O Hf O O O O O O O O O O O O O O O O Hf O O Hf Hf O O O Hf O O Hf Hf O O O Hf O O Hf Hf O Hf Hf Hf O O Mg O O Mg Al Al O", "tags": "110010010100100011101110111010101001111001101001011001010110000100111010212121212121211122222212111112212222111211112111111211222211222212212122111111111", "positions_angstrom": [[9.631, 2.805, 12.449], [4.353, 8.489, 9.636], [0.344, 5.976, 5.971], [9.718, 9.804, 5.159], [2.822, 2.366, 8.986], [4.152, 6.838, 7.658], [7.251, 0.693, 5.044], [9.326, 4.56, 10.574], [0.529, 8.757, 7.278], [6.869, 9.83, 11.162], [0.458, 9.596, 8.65], [3.5, 6.407, 6.231], [5.218, 4.881, 11.527], [6.832, 5.11, 6.521], [0.654, 3.058, 7.702], [5.507, 4.121, 6.389], [6.932, 10.148, 9.556], [9.472, 8.517, 10.987], [7.806, 5.722, 8.832], [6.113, 8.684, 7.663], [0.326, 2.397, 10.185], [4.35, 3.041, 9.198], [8.156, 5.678, 10.41], [4.323, 5.068, 5.774], [0.38, 8.64, 11.786], [1.789, 9.372, 11.345], [6.618, 5.744, 14.468], [5.189, 3.599, 7.897], [1.195, 2.074, 8.838], [5.562, 2.706, 5.517], [6.796, 5.374, 11.199], [8.28, 10.356, 7.247], [2.703, 6.338, 14.311], [6.818, 10.139, 7.93], [4.544, 0.043, 5.127], [0.006, 2.939, 13.787], [1.238, 5.599, 14.474], [5.799, 8.742, 11.677], [9.664, 9.094, 9.473], [5.759, 1.071, 5.681], [3.595, 9.379, 7.278], [4.577, 6.437, 11.41], [5.378, 1.916, 9.782], [9.48, 6.137, 6.9], [1.082, 4.174, 13.695], [8.721, 3.647, 7.251], [3.735, 7.748, 5.269], [1.705, 9.395, 9.71], [0.486, 8.895, 5.644], [8.043, 2.305, 10.403], [8.874, 7.03, 10.906], [1.92, 6.02, 6.448], [4.563, 8.34, 8.082], [5.969, 3.219, 11.929], [1.916, 9.595, 5.199], [4.292, 4.23, 10.298], [0.292, 7.362, 5.074], [4.453, 7.986, 11.158], [6.508, 2.073, 10.939], [8.717, 0.44, 5.775], [3.476, 9.358, 5.649], [0.119, 4.393, 5.492], [10.071, 3.192, 6.486], [9.463, 2.983, 10.846], [9.642, 1.796, 5.774], [0.574, 0.648, 8.274], [3.068, 8.492, 11.848], [1.953, 0.321, 12.035], [1.135, 5.341, 16.117], [8.234, 5.179, 7.388], [8.34, 9.431, 11.69], [5.866, 0.78, 7.277], [6.607, 5.812, 20.43], [2.76, 9.886, 14.601], [4.859, 6.925, 20.139], [6.683, 6.621, 16.276], [6.606, 4.438, 21.902], [4.641, 4.257, 17.761], [1.36, 3.148, 21.53], [6.43, 8.158, 17.777], [3.109, 4.439, 21.901], [6.661, 0.227, 18.278], [8.359, 8.398, 21.526], [3.348, 1.376, 16.426], [1.361, 9.653, 19.943], [8.414, 0.204, 16.147], [8.554, 4.256, 17.887], [7.978, 2.542, 17.189], [3.107, 5.812, 20.427], [3.108, 9.688, 21.902], [10.108, 0.565, 20.426], [10.108, 4.441, 21.902], [3.109, 1.998, 21.956], [6.609, 7.248, 21.955], [1.274, 9.519, 17.776], [1.36, 4.402, 19.946], [10.042, 6.921, 16.376], [10.132, 5.649, 18.265], [3.426, 1.894, 14.424], [4.948, 7.494, 15.23], [3.102, 5.504, 18.362], [8.357, 4.403, 19.947], [8.359, 3.148, 21.529], [1.091, 8.254, 16.12], [10.109, 2.0, 21.954], [3.108, 7.247, 21.952], [4.859, 1.676, 20.139], [10.109, 7.251, 21.954], [5.102, 2.389, 17.189], [8.445, 5.366, 16.244], [9.991, 0.332, 18.238], [8.357, 9.652, 19.942], [6.475, 0.737, 11.862], [10.366, 3.101, 17.706], [1.343, 0.675, 16.575], [3.192, 0.316, 18.306], [8.358, 6.927, 20.138], [2.777, 3.134, 17.274], [6.586, 5.272, 18.094], [6.625, 1.362, 16.287], [8.29, 7.922, 16.16], [4.984, 0.037, 16.197], [9.972, 1.554, 16.45], [6.608, 0.562, 20.429], [0.689, 1.548, 14.262], [4.758, 5.087, 16.046], [10.108, 9.691, 21.895], [1.36, 8.398, 21.526], [4.858, 9.65, 19.945], [1.36, 1.679, 20.139], [8.305, 9.369, 17.751], [1.407, 4.438, 17.854], [4.859, 4.4, 19.944], [6.609, 1.998, 21.955], [6.609, 9.689, 21.901], [4.859, 8.396, 21.528], [10.446, 6.546, 14.372], [8.358, 1.679, 20.138], [3.108, 0.562, 20.43], [3.01, 8.151, 15.338], [1.358, 6.928, 20.137], [4.914, 9.448, 17.897], [10.108, 5.813, 20.43], [4.859, 3.147, 21.528], [4.567, 4.687, 13.086], [10.052, 8.329, 18.009], [7.728, 4.125, 14.669], [3.218, 8.472, 17.352], [6.542, 2.53, 14.732], [4.979, 2.814, 13.601], [2.212, 0.77, 13.688], [4.765, 5.826, 14.407], [9.444, 3.108, 15.007]]}, "structure_after_r2SCAN": {"cell_angstrom": [10.5, 10.5, 27.0], "elements": "O O Si O O O O O O Si Si Si Si O O Si O Si O O O Si Si O O Si O O Si O O O O Si O Si Si O O Si O O O O O O O O Si O O O Si O O O O Si Si Si Si O Si Si O O O O O Si O O Hf O O Hf O Hf Hf O O O Hf Hf O O Hf O Hf O Hf O O O Hf O Hf O O O O O Hf O O O O O O O O O O O O O O O O Hf O O Hf Hf O O O Hf O O Hf Hf O O O Hf O O Hf Hf O Hf Hf Hf O O Mg O O Mg Al Al O", "tags": "110010010100100011101110111010101001111001101001011001010110000100111010212121212121211122222212111112212222111211112111111211222211222212212122111111111", "positions_angstrom": [[9.506, 2.671, 12.405], [4.362, 8.44, 9.645], [0.344, 5.976, 5.971], [9.718, 9.804, 5.159], [2.81, 2.378, 8.988], [4.152, 6.838, 7.658], [7.251, 0.693, 5.044], [9.301, 4.541, 10.62], [0.529, 8.757, 7.278], [6.858, 9.839, 11.163], [0.458, 9.596, 8.65], [3.5, 6.407, 6.231], [5.21, 4.859, 11.525], [6.832, 5.11, 6.521], [0.654, 3.058, 7.702], [5.507, 4.121, 6.389], [6.916, 10.152, 9.559], [9.458, 8.513, 10.981], [7.82, 5.712, 8.838], [6.113, 8.684, 7.663], [0.303, 2.395, 10.174], [4.335, 3.048, 9.185], [8.148, 5.672, 10.418], [4.323, 5.068, 5.774], [0.369, 8.624, 11.778], [1.778, 9.335, 11.312], [6.5, 5.641, 14.366], [5.189, 3.599, 7.897], [1.186, 2.076, 8.835], [5.562, 2.706, 5.517], [6.776, 5.388, 11.186], [8.28, 10.356, 7.247], [2.58, 6.191, 14.253], [6.818, 10.139, 7.93], [4.544, 0.043, 5.127], [-0.114, 2.796, 13.739], [1.117, 5.448, 14.399], [5.774, 8.772, 11.697], [9.66, 9.104, 9.476], [5.759, 1.071, 5.681], [3.595, 9.379, 7.278], [4.582, 6.436, 11.51], [5.335, 1.908, 9.786], [9.48, 6.137, 6.9], [0.965, 4.023, 13.628], [8.721, 3.647, 7.251], [3.735, 7.748, 5.269], [1.709, 9.343, 9.684], [0.486, 8.895, 5.644], [8.012, 2.296, 10.3], [8.87, 7.024, 10.91], [1.92, 6.02, 6.448], [4.563, 8.34, 8.082], [6.004, 3.224, 11.908], [1.916, 9.595, 5.199], [4.295, 4.245, 10.276], [0.292, 7.362, 5.074], [4.455, 7.973, 11.178], [6.503, 2.074, 10.897], [8.717, 0.44, 5.775], [3.476, 9.358, 5.649], [0.119, 4.393, 5.492], [10.071, 3.192, 6.486], [9.42, 2.952, 10.807], [9.642, 1.796, 5.774], [0.574, 0.648, 8.274], [3.051, 8.464, 11.848], [1.936, 0.298, 11.968], [0.996, 5.178, 16.037], [8.234, 5.179, 7.388], [8.328, 9.43, 11.686], [5.866, 0.78, 7.277], [6.479, 5.604, 20.35], [2.633, 9.818, 14.592], [4.73, 6.718, 20.058], [6.548, 6.461, 16.203], [6.478, 4.232, 21.822], [4.52, 4.103, 17.679], [1.232, 2.941, 21.45], [6.293, 7.984, 17.692], [2.981, 4.232, 21.82], [6.531, 0.047, 18.204], [8.231, 8.191, 21.445], [3.234, 1.221, 16.346], [1.233, 9.446, 19.863], [8.284, 0.037, 16.073], [8.43, 4.087, 17.804], [7.87, 2.35, 17.158], [2.979, 5.604, 20.347], [2.98, 9.482, 21.822], [9.98, 0.358, 20.346], [9.98, 4.234, 21.822], [2.981, 1.791, 21.876], [6.481, 7.041, 21.874], [1.153, 9.352, 17.684], [1.232, 4.196, 19.866], [9.913, 6.763, 16.296], [10.006, 5.475, 18.182], [3.341, 1.796, 14.366], [4.816, 7.385, 15.146], [2.973, 5.331, 18.285], [8.229, 4.196, 19.867], [8.231, 2.94, 21.449], [0.967, 8.1, 16.027], [9.98, 1.793, 21.874], [2.98, 7.04, 21.872], [4.73, 1.469, 20.059], [9.98, 7.044, 21.873], [4.978, 2.234, 17.126], [8.297, 5.198, 16.164], [9.848, 0.15, 18.166], [8.229, 9.446, 19.862], [6.479, 0.758, 11.848], [10.247, 2.938, 17.628], [1.213, 0.539, 16.538], [3.079, 0.145, 18.226], [8.23, 6.72, 20.058], [2.663, 3.0, 17.151], [6.465, 5.103, 18.046], [6.508, 1.216, 16.213], [8.167, 7.759, 16.097], [4.879, -0.105, 16.12], [9.833, 1.391, 16.392], [6.48, 0.355, 20.349], [0.588, 1.417, 14.207], [4.692, 4.99, 15.994], [9.98, 9.484, 21.815], [1.232, 8.191, 21.446], [4.73, 9.442, 19.864], [1.232, 1.472, 20.059], [8.18, 9.2, 17.666], [1.285, 4.269, 17.77], [4.731, 4.194, 19.864], [6.481, 1.791, 21.875], [6.481, 9.482, 21.82], [4.731, 8.188, 21.448], [10.321, 6.39, 14.289], [8.23, 1.472, 20.058], [2.98, 0.355, 20.35], [2.88, 8.033, 15.231], [1.23, 6.721, 20.057], [4.794, 9.288, 17.811], [9.979, 5.606, 20.35], [4.731, 2.94, 21.448], [4.459, 4.57, 13.032], [9.934, 8.157, 17.925], [7.618, 4.011, 14.529], [3.09, 8.322, 17.245], [6.43, 2.42, 14.691], [4.9, 2.696, 13.511], [2.126, 0.687, 13.636], [4.644, 5.724, 14.33], [9.319, 2.959, 14.953]]}, "run_times": ["melt and quench of 2 cells with the learned potential PET-MAD, 64 runs (153 atoms): 1,910 to 5,342 s each on 4 vCPUs (AMD EPYC, Intel Xeon).", "r²SCAN relaxation, 128 runs (153 atoms): 105 to 599 s each on 16 vCPUs (AMD EPYC, Intel Xeon).", "HSE06 single point, 3 runs (153 atoms): 315 to 392 s each on 16 vCPUs (AMD EPYC)."]}